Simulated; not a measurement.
{"formula": "Mg3Nb6O11", "space_group": "P-3m1", "property": "band gap's change with temperature", "method": {"name": "the non-adiabatic theory of Allen, Heine and Cardona, with r²SCAN's electrons and harmonic phonons from displaced atoms in a supercell, and a learned potential's thermal expansion", "program": "VASP 6.6.1, with our DFT code for the Born charges, the electronic permittivity and the expansion's effect on the gap; UPET 0.3.1 for the learned potentials; phonopy 4.13.0 to test the phonons; and our own scripts for the force constants, the longest polar waves, Fröhlich's estimate and the expansion", "known_error": "In our tests on tetrahedral group IV, III–V and II–VI semiconductors, 12 slopes near 300 K were typically 12% off measurement, mostly too gentle, and 15 zero-point shifts 40% off (most against the values in Miglio et al., arXiv:2011.12765), mostly too large in size, but other crystals may err far more: in LiH the method missed nearly all of the gap's measured fall from 0 to 300 K."}, "notes": ["Each shift, and each change of the cell, is from the static crystal, whose atoms are at rest. A band edge's shift is positive upward in energy. The edges' wave vectors are the ground state's, and a real or warm crystal may order its valleys otherwise. Excitons, spin–orbit coupling and the phonons' anharmonicity are left out.", "The thermal expansion is by the quasi-harmonic approximation to first order, in the learned potential PET-OMAD, on a structure that the potential relaxed and DFT didn't. Its strains are put on the cell that is given, and DFT gives their effect on the gap.", "Such potentials' expansions are typically 10 to 20% off measurement, and sometimes far more, and they often err on which axis expands more.", "The phonons were calculated in one supercell, of 120 atoms and with one wave vector for its electrons, and interpolated to a mesh of 12×12×12, with a correction for longer polar waves.", "A broadening of the levels by 20 meV leaves the polar phonons' part of the slope unsure by about 20%, and usually too steep.", "Fröhlich's binding, αħω, is what the field of the polar phonons alone would give a carrier at its band edge, and is only for comparison. Its mass is the square of the mean of √m over directions and over the edge's bands, a polar phonon's energy from the edge.", "The gap at 300 K is the ground state's gap plus the shift, so it has that gap's error."], "caution": "Some of these results are doubtful; see the notes after them.", "structure": {"cell": {"a": 6.049, "c": 7.467}, "sites": [["Mg", "1a", 0, 0, 0], ["Mg", "2d", "1/3", "2/3", 0.0765], ["Nb", "6i", 0.1544, 0.8456, 0.653], ["O", "2d", "1/3", "2/3", 0.8123], ["O", "3f", 0.5, 0, 0.5], ["O", "6i", 0.1559, 0.8441, 0.1733]], "relaxed_in": "r²SCAN", "starting_structure": "a measured one from the Crystallography Open Database"}, "values": {"slope_at_300_K_meV_per_K": -0.22, "zero_point_shift_meV": -210, "shift_at_300_K_meV": -239, "change_from_0_to_300_K_meV": -29, "band_gap_at_300_K_in_r²SCAN_eV": 0.26, "by_vibrations_at_a_fixed_lattice": {"slope_at_300_K_meV_per_K": -0.24, "zero_point_shift_meV": -220, "shift_at_300_K_meV": -252}, "by_thermal_expansion": {"slope_at_300_K_meV_per_K": 0.02, "zero_point_shift_meV": 10, "shift_at_300_K_meV": 13}, "valence_edge_at_a_fixed_lattice": {"at": "Γ", "slope_at_300_K_meV_per_K": 0.16, "zero_point_shift_meV": 110, "shift_at_300_K_meV": 136}, "conduction_edge_at_a_fixed_lattice": {"at": "L", "slope_at_300_K_meV_per_K": -0.08, "zero_point_shift_meV": -110, "shift_at_300_K_meV": -117}, "frohlich_coupling": {"hole": 1.4, "electron": 1.1}, "frohlich_binding_meV": {"hole": 104, "electron": 83}, "frohlich_mass_m_e": {"hole": 1.9, "electron": 1.3}, "mean_electronic_permittivity": 6.8, "mean_static_permittivity": 12.9, "mean_polar_phonon_meV": 76, "mean_phonon_meV": 46, "rms_displacement_along_one_axis_pm": {"O": {"0 K": 5.2, "300 K": 6.9}, "Mg": {"0 K": 4.8, "300 K": 6.8}, "Nb": {"0 K": 3.0, "300 K": 5.2}}, "volume_change_in_a_learned_potential_percent": {"0 K": 0.7, "300 K": 0.94}, "axes_change_at_300_K_in_a_learned_potential_percent": {"a": 0.18, "c": 0.59}}, "ground_state": {"method": "r²SCAN", "program": "our DFT code", "energy_above_hull_meV_per_atom": 0, "band_gap_eV": 0.5, "magnetic_order": "none"}, "notes_on_the_results": {"notes": ["By 300 K the gap moves by over half of itself, which is too much for a theory of second order.", "A second learned potential, PET-MAD, gives its own expansion, likewise of a structure that it relaxed, which moves the gap by +12 meV at 0 K and +16 meV at 300 K, with a slope of +0.028 meV/K.", "Halving that mesh moves the shifts at 0 and 300 K by 7 and 8 meV, and the slope by 0.01 meV/K.", "In VASP's runs for the vibrations, the gap between the wave vectors of the ground state's edges is 0.49 eV before any shift.", "The remaining notes are on the crystal's structure and ground state.", "At its size, the gap in r²SCAN is typically 20 to 40% too narrow, by our tests, and can be under half the real one."]}, "run_times": {"this_property": ["Our DFT code, r²SCAN single point, 8 runs (20 atoms): from 15 s (5×5×5 k-mesh) to 18 s (144 k-points) on 4 vCPUs (AMD EPYC), summing to 2.2 min.", "Our DFT code, r²SCAN DFPT permittivity and Born charges with their ground state (20 atoms, 5×5×5 k-mesh, further k-points of its own for the field's response): 12 s on 16 vCPUs (AMD EPYC).", "The learned potential PET-OMAD, relaxation, and quasi-harmonic phonons in supercells (20-atom unit cell): 5.5 min on 4 vCPUs (AMD EPYC).", "Our DFT code, r²SCAN single point with band energies, 7 runs (20 atoms, bands at 36 k-points): from 5 s (100 k-points) to 8 s (5×5×5 k-mesh) on 16 vCPUs (AMD EPYC), summing to 43 s.", "The learned potential PET-MAD, relaxation, and quasi-harmonic phonons in supercells (20-atom unit cell): 5.5 min on 4 vCPUs (AMD EPYC)."]}}